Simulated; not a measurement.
{"formula": "Y4MgRuZn2", "space_group": "R-3m", "property": "plasma frequency and Fermi velocity", "method": {"name": "r²SCAN", "program": "The DFT code and BoltzTraP2 26.3.1", "known_error": "In our tests on 28 metals, its plasma frequencies missed the measured ones by 13% in the median and were mostly too high, most of all in the magnets Fe and FeSn, at 1.7 and 2.6 times the measured."}, "notes": ["BoltzTraP2 interpolated the bands from 826 irreducible k-points. The sums over the Fermi surface are at 300 K, without spin–orbit coupling. The plasma frequency is Drude's, unscreened. All electrons are taken to have one mean free path λ, which isn't calculated. Correlations that make electrons heavier are left out."], "structure": {"cell": {"a": 5.055, "c": 24.741}, "sites": [["Y", "6c", 0, 0, 0.1329], ["Y", "6c", 0, 0, 0.3859], ["Mg", "3a", 0, 0, 0], ["Ru", "3b", 0, 0, 0.5], ["Zn", "6c", 0, 0, 0.2593]], "relaxed_in": "r²SCAN", "starting_structure": "a calculated one from the Alexandria database"}, "values": {"plasma_frequency_eV": 3.3, "rms_fermi_velocity_1e5_m_per_s": 4.1, "resistivity_times_mean_free_path_1e-16_ohm_m2": 19.6, "lowest_plasma_frequency_eV": 2.47, "highest_plasma_frequency_eV": 3.65, "resistivity_times_mean_free_path_along_best_axis_1e-16_ohm_m2": 16.0, "resistivity_times_mean_free_path_along_worst_axis_1e-16_ohm_m2": 35.1}, "ground_state": {"method": "r²SCAN", "program": "dft", "energy_above_hull_meV_per_atom": 22, "magnetic_order": "none"}, "notes_on_the_results": {"notes": ["The plasma frequency is 3.65 eV in the ab plane and 2.47 along c, with a root mean square of 3.30. On their own k-mesh, these sums have 0.57 states per eV and atom at the Fermi level.", "The resistivity times λ is 16.0 × 10⁻¹⁶ Ω m² in the ab plane and 35.1 along c, with a harmonic mean of 19.6."]}, "run_times": {"this_property": ["r²SCAN single point with band energies (8 atoms, 256 k-points, bands at 58 k-points): 13 s on 4 vCPUs (AMD EPYC).", "r²SCAN single point with band energies, 6 runs (8 atoms, 256 k-points): from 7 s (bands at 132 k-points) to 16 s (bands at 826 k-points) on 16 vCPUs (AMD EPYC), summing to 64 s.", "BoltzTraP2, band interpolation and Boltzmann transport, 4 runs (8 atoms, 5 bands): from 3 s (58 irreducible k-points) to 5 s (826 irreducible k-points) on 4 vCPUs (AMD EPYC), summing to 14 s.", "Together these used 19 vCPU-minutes."]}}